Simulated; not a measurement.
{"formula": "Sc4PdGa", "space_group": "Cm", "property": "magnetic ground state among collinear orders", "method": {"name": "r²SCAN", "program": "dft", "known_error": "On metals with no moment on V to Ni or in an f shell in our tests, it told rightly whether a magnet has a net moment or is an antiferromagnet in 4 of 7, gave moments to 7 of 18 that have no magnetic order, and made weak magnets' moments several times too large. Its competing phases and elements may have used any of our builds. Put on one zero, their energies agreed within 0.13 meV per atom in nine of ten, but about one magnetic run in fifty ended in another state."}, "notes": ["The moments are spins alone, and a site's is that within a sphere whose radius is about 0.4 of its atom's shortest bond.", "A label such as Sc1 counts that element's sites, in the structure's order.", "The polarisation is averaged over about 0.1 eV.", "r²SCAN can give a metal moments that are too large, or that the real one lacks, and can choose the wrong order."], "caution": "Some of these results are doubtful; see the notes after them.", "values": {"magnetic_order": "ferromagnetic", "kind_of_order_is_decided_in_this_method": true, "net_moment_μB_per_formula_unit": 1.63, "magnetisation_T": 0.15, "site_moments_μB": {"Sc1": 0.18, "Sc2": 0.2, "Sc3": 0.18, "Sc4": 0.24, "Pd": 0.05}, "spin_polarisation_at_fermi_level_percent": 35, "list_of_orders": [{"order": "parallel spins", "energy_meV_per_magnetic_atom": 0}, {"order": "spins opposed in none of the Sc1–Sc2 pairs at 3.47 Å, none at 3.67 Å and all at 4.97 Å (0.2 μB on only half of the Sc)", "energy_meV_per_magnetic_atom": 5.2}, {"order": "spins opposed in none of the Sc3–Sc4 pairs at 3.25 Å, all of the Sc1–Sc2 pairs at 3.47 Å, all at 3.67 Å and none at 4.97 Å (0.2 μB on only 3/4 of the Sc)", "energy_meV_per_magnetic_atom": 6.1}]}, "structure": {"cell": {"a": 11.234, "b": 3.391, "c": 7.921, "beta": 122.67}, "sites": [["Sc", "2a", 0, 0, 0], ["Sc", "2a", 0.1805, 0, 0.7281], ["Sc", "2a", 0.4174, 0, 0.2841], ["Sc", "2a", 0.7295, 0, 0.408], ["Pd", "2a", 0.7081, 0, 0.0236], ["Ga", "2a", 0.4482, 0, 0.6734]], "relaxed_in": "r²SCAN", "starting_structure": "a calculated one from the Alexandria database"}, "ground_state": {"method": "r²SCAN", "program": "dft", "energy_above_hull_meV_per_atom": 77}, "notes_on_the_results": {"notes": ["By their coarse meshes of k-points, the list's energies can be several meV off.", "This is the lowest state found from 32 collinear starts. The list's distances and energies, per Sc, are from rougher runs with fewer k-points, on the structure relaxed from parallel spins. With the two compared states relaxed and with the full k-points, the best other state lies 4.3 meV per Sc higher. The list leaves out further states, from +9.4 up."]}}